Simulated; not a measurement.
{"formula": "TaS2", "space_group": "P-3m1", "property": "optical response and colour of a metal", "method": {"name": "r²SCAN+rVV10", "program": "dft", "known_error": "In our tests on 21 metals, its reflectance near 633 nm missed the measured one by 4 percentage points in the median, but by 19 to 28 in copper, TiN and AuAl₂, and in an earlier test by 38 in VN."}, "notes": ["The spectrum is that of independent particles, without local fields or spin–orbit coupling. The free electrons' damping isn't calculated, but taken as 0.1 eV. The transitions between bands are smeared by 0.1 eV, and their lifetimes, which would smooth peaks and dips, are left out.", "Local fields would change ε most for light polarised perpendicular to its layers.", "The lowest plasmon is taken as the first energy at which ε₁ rises through zero with an ε₂ under 2, or under 5 if that zero is sharp. The strongest peak of energy loss can lie far higher. Over 8 eV ε₁ often grazes zero, so the plasmon can be many eV wide, and another zero could have counted. Its energy hasn't been tested against measurement."], "values": {"unscreened_plasma_energy_of_free_electrons_eV": 4.74, "least_unscreened_plasma_energy_over_polarisations_eV": 1.83, "polarisation_of_plasmon_and_onset": "across c", "lowest_plasmon_eV": 21.71, "interband_onset_eV": 0.68, "reflectance_percent": {"450 nm": 25, "550 nm": 42, "633 nm": 45, "650 nm": 44}, "permittivity_at_633_nm": {"ε1": -0.97, "ε2": 8.1}, "interband_ε2": {"0.5 eV": 0.18, "0.75 eV": 1.1, "1 eV": 3.7, "1.25 eV": 9.7, "1.5 eV": 9.4, "2 eV": 7.4, "3 eV": 3.1, "5 eV": 5.8}, "plasmonic_quality_−ε1/ε2_at_633_nm": 0.12, "colour_CIELAB": {"L*": 70, "a*": -3, "b*": 21, "C*": 21}, "sunlight_absorbed_by_an_opaque_piece_percent": 55, "daylight_through_a_10_nm_film_percent": 51, "width_of_hyperbolic_range_eV": 0.39, "absorption_of_a_small_sphere_in_water_um2_per_um3": {"400 to 700 nm": 26, "700 to 1350 nm": 7.6}, "mean_interband_ε2_from_800_to_2500_nm": 5.1}, "measured": ["Measured on TaS2 (P63/mmc): plasma energy 2.98 eV (single crystal, in the basal plane, in-plane reflectivity)."], "structure": {"cell": {"a": 3.365, "c": 5.953}, "sites": [["Ta", "1a", 0, 0, 0], ["S", "2d", "1/3", "2/3", 0.2553]], "relaxed_in": "r²SCAN+rVV10", "starting_structure": "a calculated one from the Materials Project"}, "ground_state": {"method": "r²SCAN+rVV10", "program": "dft", "energy_above_hull_meV_per_atom": null, "magnetic_order": "none"}, "notes_on_the_results": {"notes": ["A reflectance is a flat surface's at normal incidence, and the colour is that of its mirror reflection in daylight. They and ε are means over polarisations. The film is free-standing, and the sunlight is AM1.5G. The sphere is far smaller than the wavelength, and a value for a range is a mean over photon energy.", "The crystal is so anisotropic that the film is calculated from the whole tensor of ε, and not from its mean. The film's value is the daylight that passes through flat grains which are much wider than the wavelength, averaged over all their orientations, for unpolarised light that falls face on. A single crystal 10 nm thick would pass 45 to 58%, depending on its orientation. A film whose grains are far smaller than its thickness would pass 52%, by Bruggeman's effective medium. We haven't tested either model of the grains against a measured film, and grains of a size between them can give a value outside both.", "The free electrons' plasma energy is 4.74 eV (5.7 across c and 1.8 along c). The plasmon is given for light polarised across c, where the crystal conducts best. That polarisation's ε₁ first rises through zero at 2.74 eV, but with an ε₂ of 3.6 that is too damped to count as a plasmon. With such a loss a zero counts only if its width is under a fifth of its energy, and this one's width is 1.06 eV. The lowest zero that is sharp, or has little loss, is the plasmon at 21.71 eV. By axis, the lowest plasmons are: none under 8 eV (a zero at 2.74 eV is too damped) across c and 0.58 eV along c.", "Up to 8 eV, the mean ε₂ of the transitions between bands has local peaks of 9.8 at 1.6 eV and 12 at 6.8 eV. For light polarised across c, the ε₂ of the transitions between bands first reaches 1 at 0.68 eV. A clear window, in which it stays under 1 just above the plasmon, is looked for only where the plasmon lies under 5 eV.", "At 633 nm, by axis, ε is −5.0 + 10i across c and 7.1 + 3.6i along c. Depending on the polarisation, it reflects 55% across c and 24% along c, a contrast of 31 points.", "Between 0.5 and 5 eV, a small sphere of it in water absorbs with its most prominent peak at 2.51 eV, where its cross-section for each volume is 37 μm² per μm³ and ε is −1.7 + 4.4i for the polarisation that absorbs most. The sphere's plasmon needs ε₁ near −3.5 and a small ε₂.", "From 0.63 eV to 1.02 eV the crystal is hyperbolic: ε₁ is negative for one polarisation and positive for another, and in both larger in size than ε₂. The loss matters least at 0.76 eV, where ε is −38 + 8.8i across c and 4.2 + 0.99i along c. Its lower end is set by the positive ε₁, and just beyond it ε is 1.1 + 1.5i along c. Its upper end is set by the negative ε₁, and just beyond it ε is −9.2 + 9.4i across c."]}, "run_times": {"this_property": ["r²SCAN+rVV10 single point with independent-particle optics (3 atoms, 1,352 k-points, 23 empty bands): 3.0 min on 4 vCPUs (AMD EPYC)."]}}